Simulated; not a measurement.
{"formula": "TeO2", "space_group": "P4_12_12", "property": "effective masses", "method": {"name": "r²SCAN without spin–orbit coupling or phonons, as the bare bands' conductivity masses, averaged over each edge's carriers at 300 K", "program": "The DFT code and BoltzTraP2 26.3.1", "known_error": "In our tests against HSE06 with spin–orbit coupling, r²SCAN's mean masses were 8% off for the electrons of 12 semiconductors and 13% off for the holes of nine, which were mostly too light."}, "notes": ["A carrier's mass is the harmonic mean over directions.", "The distance to the next band is the least at one k-point, among the states within 0.1 eV of the edge.", "Spin–orbit coupling on its heavy atoms can change the masses markedly.", "Coordinates of k are in the reciprocal axes of the conventional cell.", "The remaining notes are on the crystal's structure and ground state.", "The gap in r²SCAN is typically 20 to 30% too narrow, by our tests."], "values": {"electron_mass_mₑ": 1.1, "electron_masses_by_direction_mₑ": {"in the ab plane": 0.99, "along c": 1.3}, "electron_density_of_states_mass_mₑ": 2.7, "effective_density_of_conduction_states_at_300_K_per_cm3": 1.1e+20, "conduction_bottom_at": "near k = (0.24, 0.24, 0)", "distance_to_the_next_conduction_band_eV": 0.71, "hole_mass_mₑ": 2.4, "hole_masses_by_direction_mₑ": {"in the ab plane": 2.4, "along c": 2.3}, "hole_density_of_states_mass_mₑ": 6.8, "effective_density_of_valence_states_at_300_K_per_cm3": 4.4e+20, "valence_top_at": "near k = (0.33, 0, 0)", "distance_to_the_next_valence_band_eV": 0.04}, "structure": {"cell": {"a": 4.845, "c": 7.704}, "sites": [["Te", "4a", 0.0299, 0.0299, 0], ["O", "8b", 0.1389, 0.262, 0.184]], "relaxed_in": "r²SCAN", "starting_structure": "a calculated one from the Materials Project"}, "ground_state": {"method": "r²SCAN", "program": "dft", "energy_above_hull_meV_per_atom": 0, "magnetic_order": "none"}, "notes_on_the_results": {"notes": ["The remaining notes are on the crystal's structure and ground state.", "The crystal's relaxation began in space group P2_12_12_1 with 12 atoms in the primitive cell, and ended within 0.03 Å of the higher symmetry of space group P4_12_12."]}, "run_times": {"this_property": ["r²SCAN single point with band energies, 2 runs (12 atoms, 75 k-points): 5 s (bands at 2 k-points) and 38 s (bands at 64 k-points) on 4 vCPUs (AMD EPYC).", "r²SCAN single point with band energies, 5 runs (12 atoms, 75 k-points): from 11 s (bands at 196 k-points) to 21 s (bands at 320 k-points) on 16 vCPUs (AMD EPYC), summing to 74 s.", "BoltzTraP2, band interpolation and Boltzmann transport (12 atoms, 4 bands, 738 irreducible k-points): 28 s on 4 vCPUs (AMD EPYC).", "Together these used 24 vCPU-minutes."]}}